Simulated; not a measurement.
{"material": "amorphous Al₀.₅In₀.₅O₁.₀₉N₀.₂₇ on GaN", "family": "amorphous insulators on GaN and silicon carbide", "design": {"channel": "GaN", "host": "In", "guest": "Al", "share": 0.5, "nitrogen": 0.2}, "what": "one cell of amorphous Al₀.₅In₀.₅O₁.₀₉N₀.₂₇", "formula": "Al26In26N14O57", "method": "Quenched from the melt with the learned potential PET-MAD, which also gave the vibrations, and relaxed with its cell in r²SCAN (our DFT code). The gap with vibrations is from one snapshot, so its difference from the gap at rest is noisy. A gap is at Γ. It passes over one filled level for every 20 anions, and up to as many empty ones that are spread over fewer than ten atoms. The optical permittivity is from r²SCAN in VASP.", "check_against_measurements": {"summary": "Barriers for holes were compared with 18 photoemission values from three groups, mostly of simple oxides on GaN. A change of insulator within one group's values was 0.63 eV off, against 1.03 eV for predicting no change, but among the metal oxides alone it was hardly better than predicting no change. Barriers for electrons failed the same check (1.6 eV off, no better than no change), and oxynitrides, the interface's own dipole and the other properties are unchecked.", "properties": {"barrier for holes": {"bar": "missed, with an error in a change of 0.63 eV, where 0.5 was allowed and predicting no change gives 1.03", "least_change_taken_as_resolved": "0.65 eV"}}, "failed": {"barrier for electrons": "an error in a change of 1.63 eV, against a bar of 0.50 and 1.60 for predicting no change"}}, "known_limit": "Against 12 measured cases on GaN and SiC, ten of this method's conduction edges were within about 0.8 eV, as often high as low. MgO's was about 3 eV too low, and that of an oxide of Al and Ti 1.5 eV too high. So a change in the barrier for electrons between insulators was no better than predicting none.", "caveats": ["By our own rule, a cell is partly crystallised if its cations' strongest Bragg peak is over half a perfect crystal's. Glassy ones have 0.15 to 0.4 of it, and some lie between.", "The hybrid's gaps of these glasses can miss those of real films by about 2 eV either way. Silica's is 9.9 eV against a measured 8.9 (Afanas'ev and Stesmans, 2000), and MgO's barriers on GaN are 2.3 eV for holes and 0.1 for electrons, against a measured 1.2 and 2.8 (Supardan and colleagues, 2019)."], "quench_ps": 14.1, "partly_crystallised": false, "density_g_cm3": 5.008, "optical_permittivity_zz": 3.978, "gap_ev": {"r2scan": 1.655, "hse06": 2.461, "dielectric_dependent_pbe0": 3.193, "dielectric_dependent_pbe0_with_vibrations": 3.059}, "cations": {"Al": {"anions_around": 4.231, "median_bond_angstrom": 1.794}, "In": {"anions_around": 5.0, "median_bond_angstrom": 2.172}}, "largest_force_left_ev_angstrom": 0.043, "structure_from_learned_potential": {"lattice_angstrom": [[11.699, 0.0, 0.0], [0.0, 11.699, 0.0], [0.0, 0.0, 11.699]], "sites_fractional": [["O", 0.5677, 0.6149, 0.4288], ["O", 0.1698, 0.57, 0.3505], ["N", 0.16, 0.8935, 0.9588], ["O", 0.2808, 0.2726, 0.0848], ["Al", 0.599, 0.5858, 0.772], ["O", 0.1805, 0.6132, 0.085], ["Al", 0.4377, 0.7559, 0.1676], ["O", 0.7509, 0.1238, 0.5315], ["Al", 0.6259, 0.821, 0.6437], ["O", 0.1352, 0.8667, 0.4589], ["O", 0.5731, 0.0406, 0.373], ["O", 0.8875, 0.7518, 0.6023], ["In", 0.4797, 0.4947, 0.3095], ["N", 0.3503, 0.513, 0.1921], ["Al", 0.2261, 0.6315, 0.2278], ["N", 0.9516, 0.3962, 0.3482], ["Al", 0.8239, 0.949, 0.7605], ["Al", 0.4401, 0.5138, 0.0599], ["Al", 0.9004, 0.7004, 0.7425], ["Al", 0.379, 0.7036, 0.6948], ["In", 0.77, 0.8905, 0.9956], ["In", 0.9807, 0.0787, 0.3193], ["In", 0.5448, 0.9912, 0.1946], ["Al", 0.3349, 0.3051, 0.4978], ["O", 0.2694, 0.7868, 0.747], ["Al", 0.2888, 0.947, 0.0426], ["In", 0.5258, 0.7481, 0.9413], ["O", 0.476, 0.2917, 0.8612], ["Al", 0.0469, 0.2241, 0.1179], ["O", 0.7874, 0.4445, 0.0971], ["N", 0.8815, 0.2702, 0.7083], ["Al", 0.58, 0.3163, 0.7589], ["O", 0.2697, 0.0878, 0.5541], ["N", 0.8607, 0.6495, 0.351], ["In", 0.3482, 0.4083, 0.7889], ["O", 0.6306, 0.1522, 0.7756], ["In", 0.7556, 0.6581, 0.4967], ["Al", 0.9825, 0.5237, 0.86], ["O", 0.332, 0.7358, 0.2717], ["O", 0.4801, 0.8353, 0.6768], ["O", 0.9032, 0.017, 0.655], ["O", 0.5569, 0.4182, 0.0507], ["In", 0.01, 0.0034, 0.9965], ["In", 0.2162, 0.4383, 0.0768], ["N", 0.8966, 0.9316, 0.3788], ["O", 0.9199, 0.134, 0.1331], ["O", 0.2898, 0.5608, 0.6973], ["N", 0.3996, 0.2016, 0.3972], ["O", 0.3719, 0.923, 0.4369], ["O", 0.6515, 0.8277, 0.4937], ["O", 0.705, 0.3825, 0.8311], ["Al", 0.2014, 0.9058, 0.8057], ["In", 0.5164, 0.239, 0.0211], ["O", 0.9668, 0.5837, 0.9987], ["O", 0.0944, 0.5806, 0.5715], ["O", 0.846, 0.8143, 0.8252], ["O", 0.3545, 0.7062, 0.5395], ["O", 0.9276, 0.3843, 0.9157], ["N", 0.1824, 0.3216, 0.4795], ["In", 0.7296, 0.9795, 0.4229], ["O", 0.4023, 0.4429, 0.4748], ["In", 0.5063, 0.9936, 0.7757], ["Al", 0.1405, 0.1811, 0.5443], ["In", 0.3004, 0.172, 0.2403], ["O", 0.1266, 0.1723, 0.692], ["In", 0.7874, 0.3909, 0.2913], ["In", 0.7913, 0.2076, 0.8587], ["Al", 0.9297, 0.449, 0.0542], ["O", 0.666, 0.6799, 0.6739], ["O", 0.3412, 0.0707, 0.9811], ["N", 0.0872, 0.1666, 0.9747], ["O", 0.3997, 0.8437, 0.0518], ["N", 0.6185, 0.3934, 0.3535], ["O", 0.6851, 0.9444, 0.7019], ["O", 0.6571, 0.591, 0.9112], ["In", 0.0009, 0.5544, 0.4128], ["O", 0.3412, 0.4838, 0.951], ["Al", 0.4152, 0.0668, 0.4777], ["Al", 0.2455, 0.1826, 0.9683], ["Al", 0.0622, 0.2946, 0.3818], ["In", 0.0518, 0.2759, 0.816], ["O", 0.1106, 0.921, 0.6865], ["N", 0.4832, 0.1552, 0.1703], ["O", 0.7141, 0.9993, 0.1343], ["Al", 0.8105, 0.4187, 0.7066], ["In", 0.4841, 0.776, 0.4255], ["O", 0.8472, 0.0308, 0.8904], ["Al", 0.2791, 0.1607, 0.7131], ["O", 0.269, 0.9902, 0.1887], ["N", 0.9989, 0.1681, 0.4772], ["Al", 0.768, 0.1419, 0.1329], ["O", 0.5317, 0.4635, 0.7123], ["O", 0.1061, 0.7641, 0.223], ["O", 0.6031, 0.9018, 0.9201], ["Al", 0.6862, 0.4582, 0.981], ["In", 0.9219, 0.7911, 0.2587], ["O", 0.707, 0.2144, 0.0146], ["Al", 0.8907, 0.1571, 0.5912], ["O", 0.5389, 0.8252, 0.2522], ["N", 0.1121, 0.1914, 0.2591], ["In", 0.5871, 0.4449, 0.5297], ["O", 0.0423, 0.6654, 0.7978], ["O", 0.1049, 0.455, 0.7973], ["In", 0.2604, 0.8932, 0.584], ["O", 0.3569, 0.28, 0.6487], ["In", 0.5686, 0.2222, 0.3218], ["O", 0.2542, 0.2564, 0.8395], ["In", 0.2581, 0.5484, 0.5028], ["O", 0.3184, 0.0163, 0.7648], ["Al", 0.633, 0.141, 0.6209], ["N", 0.9249, 0.8518, 0.08], ["O", 0.745, 0.2084, 0.2641], ["In", 0.2196, 0.8759, 0.3098], ["Al", 0.1381, 0.5798, 0.7142], ["O", 0.8678, 0.5493, 0.7621], ["O", 0.5059, 0.0654, 0.5995], ["O", 0.608, 0.2877, 0.6124], ["In", 0.0674, 0.7385, 0.0267], ["O", 0.0472, 0.3765, 0.1118], ["O", 0.7559, 0.4832, 0.5789], ["O", 0.4685, 0.6556, 0.8071], ["O", 0.5042, 0.6494, 0.0859], ["In", 0.986, 0.8931, 0.5508]]}, "structure_after_r2scan": {"lattice_angstrom": [[11.955, -0.141, -0.032], [-0.141, 11.476, 0.13], [-0.032, 0.13, 11.59]], "sites_fractional": [["O", 0.5544, 0.6215, 0.4372], ["O", 0.1759, 0.5752, 0.357], ["N", 0.1549, 0.8843, 0.9498], ["O", 0.2892, 0.2653, 0.078], ["Al", 0.5912, 0.5885, 0.7672], ["O", 0.1891, 0.6092, 0.0927], ["Al", 0.4376, 0.755, 0.1584], ["O", 0.7545, 0.1265, 0.5323], ["Al", 0.614, 0.8493, 0.6619], ["O", 0.1283, 0.9259, 0.4302], ["O", 0.5832, 0.044, 0.3653], ["O", 0.8781, 0.7484, 0.6029], ["In", 0.4792, 0.4988, 0.3185], ["N", 0.3596, 0.4981, 0.1901], ["Al", 0.2486, 0.6043, 0.231], ["N", 0.9618, 0.4179, 0.3196], ["Al", 0.8337, 0.9549, 0.7588], ["Al", 0.4479, 0.51, 0.0558], ["Al", 0.8887, 0.7004, 0.7466], ["Al", 0.3564, 0.6831, 0.7009], ["In", 0.7797, 0.8853, 0.0056], ["In", 0.0095, 0.0642, 0.3323], ["In", 0.5693, 0.9816, 0.1679], ["Al", 0.3343, 0.2821, 0.4916], ["O", 0.238, 0.7293, 0.7721], ["Al", 0.2844, 0.9398, 0.0259], ["In", 0.5187, 0.7654, 0.9252], ["O", 0.4708, 0.2634, 0.8567], ["Al", 0.0594, 0.2172, 0.1167], ["O", 0.7909, 0.4481, 0.0954], ["N", 0.8775, 0.2725, 0.711], ["Al", 0.5834, 0.3035, 0.7644], ["O", 0.2453, 0.1117, 0.5469], ["N", 0.8427, 0.6474, 0.3572], ["In", 0.3577, 0.4005, 0.7813], ["O", 0.629, 0.1447, 0.7918], ["In", 0.7366, 0.6686, 0.5052], ["Al", 0.9801, 0.5281, 0.8652], ["O", 0.331, 0.7318, 0.2633], ["O", 0.5106, 0.8744, 0.7723], ["O", 0.921, 0.0186, 0.6532], ["O", 0.5634, 0.4166, 0.0439], ["In", 0.0149, 0.9987, 0.9942], ["In", 0.2223, 0.4346, 0.0598], ["N", 0.8962, 0.9297, 0.3832], ["O", 0.9303, 0.1401, 0.1348], ["O", 0.2872, 0.5428, 0.6791], ["N", 0.4088, 0.1959, 0.3879], ["O", 0.3727, 0.9364, 0.4149], ["O", 0.6355, 0.8467, 0.5051], ["O", 0.7027, 0.3757, 0.8392], ["Al", 0.1854, 0.8703, 0.7951], ["In", 0.5349, 0.2358, 0.0203], ["O", 0.9725, 0.5805, 0.0077], ["O", 0.0911, 0.5895, 0.5758], ["O", 0.8351, 0.8157, 0.8255], ["O", 0.3691, 0.7678, 0.574], ["O", 0.9275, 0.3786, 0.9232], ["N", 0.1838, 0.3271, 0.4663], ["In", 0.7367, 0.9878, 0.416], ["O", 0.4008, 0.4305, 0.4758], ["In", 0.4638, 0.0448, 0.7987], ["Al", 0.122, 0.1966, 0.5403], ["In", 0.3079, 0.1621, 0.2352], ["O", 0.1089, 0.1848, 0.6889], ["In", 0.7894, 0.4108, 0.2955], ["In", 0.7975, 0.2082, 0.8691], ["Al", 0.9356, 0.4424, 0.0661], ["O", 0.6486, 0.6986, 0.675], ["O", 0.3478, 0.0624, 0.9522], ["N", 0.0976, 0.1603, 0.9729], ["O", 0.3896, 0.8381, 0.0396], ["N", 0.6208, 0.4003, 0.3527], ["O", 0.7036, 0.9677, 0.6914], ["O", 0.6558, 0.595, 0.9031], ["In", 0.0004, 0.5744, 0.4068], ["O", 0.3515, 0.4771, 0.9441], ["Al", 0.4605, 0.059, 0.4515], ["Al", 0.2523, 0.1792, 0.9606], ["Al", 0.0599, 0.3046, 0.3637], ["In", 0.0492, 0.2829, 0.8218], ["O", 0.1166, 0.8843, 0.6625], ["N", 0.4882, 0.1414, 0.1625], ["O", 0.7428, 0.996, 0.1731], ["Al", 0.8034, 0.4179, 0.7114], ["In", 0.4816, 0.7859, 0.4258], ["O", 0.8564, 0.0316, 0.8918], ["Al", 0.2563, 0.1598, 0.7024], ["O", 0.2563, 0.9897, 0.1665], ["N", 0.9887, 0.187, 0.4676], ["Al", 0.7855, 0.1434, 0.1491], ["O", 0.5312, 0.4526, 0.7185], ["O", 0.0839, 0.7632, 0.2323], ["O", 0.6128, 0.8954, 0.0026], ["Al", 0.6917, 0.4662, 0.9785], ["In", 0.9066, 0.7944, 0.2578], ["O", 0.7144, 0.199, 0.0244], ["Al", 0.8903, 0.1621, 0.5897], ["O", 0.5335, 0.8231, 0.2499], ["N", 0.1241, 0.1899, 0.2601], ["In", 0.5817, 0.4258, 0.5324], ["O", 0.0267, 0.6739, 0.8], ["O", 0.1052, 0.4694, 0.8083], ["In", 0.2603, 0.9261, 0.5607], ["O", 0.3539, 0.271, 0.6457], ["In", 0.575, 0.2281, 0.3042], ["O", 0.249, 0.2567, 0.8308], ["In", 0.2301, 0.4981, 0.5093], ["O", 0.2907, 0.0039, 0.7429], ["Al", 0.6448, 0.1153, 0.6357], ["N", 0.931, 0.8496, 0.0795], ["O", 0.7509, 0.2239, 0.2677], ["In", 0.2152, 0.8663, 0.2927], ["Al", 0.1397, 0.605, 0.723], ["O", 0.8609, 0.5466, 0.7721], ["O", 0.5097, 0.0505, 0.5977], ["O", 0.6104, 0.2697, 0.6204], ["In", 0.0699, 0.733, 0.0427], ["O", 0.0614, 0.3714, 0.1032], ["O", 0.7384, 0.4894, 0.5915], ["O", 0.4609, 0.6503, 0.7996], ["O", 0.5018, 0.6517, 0.0736], ["In", 0.9836, 0.8849, 0.5441]]}, "run_times": ["r²SCAN and HSE06 on the channel's crystal in our DFT code (4 atoms): 11 s on 16 vCPUs (Intel Xeon).", "melt, quench and vibrations of the glass with PET-MAD, 6 runs (123 atoms): 1,478 to 2,687 s each on 4 vCPUs (AMD EPYC, Intel Xeon).", "r²SCAN relaxation of the glass in our DFT code, 6 runs (123 atoms): 149 to 577 s each on 16 vCPUs (Intel Xeon).", "levels of the glass in our DFT code, once with HSE06 and twice with dielectric-dependent PBE0, 6 runs (123 atoms): 332 to 1,679 s each on 16 vCPUs (Intel Xeon).", "melt and quench of the insulator on the channel with PET-MAD, 10 runs (304 atoms): 1,316 to 3,670 s each on 16 vCPUs (AMD EPYC).", "r²SCAN relaxation of the stack in our DFT code, 10 runs (394 atoms): 278 to 1,284 s each on 16 vCPUs (Intel Xeon)."]}